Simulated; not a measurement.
{"material": "amorphous Ta₉₀Pb₁₀ oxide", "nominal_atomic_percent": {"O": 70.15, "Pb": 2.99, "Ta": 26.87}, "how_its_cells_were_made": "The learned potential PET-MAD-S 1.6 cooled 6 melts of about 98 atoms (starting temperature 4200 to 4500 K) at 93 to 99 K/ps, with its pressure corrected to DFT's, to 45% of their starting temperature, and then to 300 K in a few ps. VASP, in r²SCAN+rVV10 without spin, then relaxed each glass's atoms and volume at 0 K. Springs kept the hot anions from pairing. So fast a quench leaves more disorder than a real glass has, and the composition may really crystallise or unmix.", "cells": 6, "density": {"method": "The volume that VASP's r²SCAN+rVV10 gave after the learned potential's quench.", "known_error": "It was 4% from the measured density (root mean square) in 45 oxide glasses and dense films.", "g_per_cm3": 7.52}, "thermal_conductivity": {"method": "Calculated by the harmonic theory of Allen and Feldman, in r²SCAN+rVV10 without spin, by our plane-wave PAW DFT code. That relaxed each cell's atoms again at its volume, to 0.003 eV/Å, and found its force constants by perturbation theory, at 500 eV and Γ. They were interpolated to 4×4×4 wavevectors, with the long-ranged forces of the Born charges. A mode's diffusivity sums its couplings to the others by the heat flux, and we gave that sum's delta function a Gaussian's standard deviation of 1 to 1.1 meV, which is four spacings of the lower half of the modes. The modes have Bose–Einstein statistics, and the structure is frozen at every temperature. Anharmonicity, the long free paths of sound waves, any electrons' heat and a film's interfaces are left out.", "known_error": "It usually reads low, and it failed its check on films. For about 55 bulk oxide glasses at room temperature, it gave a median 0.8 of the measured value, and 0.65 to 1.1 for eight in ten. About a quarter of those were measured as diffusivities, which we multiplied by our own heat capacities. For 19 oxide and nitride films the median was 0.8 too, but that range was 0.5 to 1.6, and it predicted the changes between one laboratory's films no better than assuming none. In–Zn and In–Ga–Zn oxides read 0.45 to 0.75, and no oxide of Hf or Zr could be checked. Other temperatures are nearly unchecked, and the cold values can be much lower still, as Si₃N₄'s was at 100 K.", "numerical_tests": "In tests on three to fourteen oxide cells each, other k-points, a higher cutoff or HSE06 moved the value at 300 K by under 2%. Twice the atoms moved Al₂O₃'s by 2%, and SiO₂'s by −1 ± 8%. VASP's force constants, with our own sum, agreed within 3% in two cells.", "cautions": ["Some of these results are doubtful; see the notes after them."], "at_300_k_w_per_m_k": 0.617, "its_standard_error_over_the_cells": 0.02, "by_cell_at_300_k_w_per_m_k": {"1": 0.648, "2": 0.677, "3": 0.57, "4": 0.549, "5": 0.621, "6": 0.636}, "thermal_diffusivity_at_300_k_mm2_per_s": 0.291, "by_temperature_w_per_m_k": {"100 K": 0.328, "150 K": 0.438, "200 K": 0.516, "250 K": 0.574, "300 K": 0.617, "400 K": 0.673, "500 K": 0.706, "600 K": 0.727}, "notes_on_the_results": {"cautions": ["In cell 1, some interpolated modes away from Γ are imaginary, and are left out."]}}, "minimum_thermal_conductivity": {"method": "Cahill and Pohl's formula, for comparison, with the speeds of sound from Voigt's averages of VASP's r²SCAN+rVV10 elastic constants. For those a learned potential proposed how the ions follow a strain.", "known_error": "For about 75 oxides and nitrides, the value at 300 K was a median 1.0 times the measured one, and 0.7 to 1.6 for eight in ten. Such cells' Young's moduli average about a fifth under the measured ones, so the speeds are probably a tenth low.", "longitudinal_and_transverse_speeds_km_per_s": [3.62, 2.0], "at_300_k_w_per_m_k": 0.67, "at_high_temperature_w_per_m_k": 0.71}, "thermodynamics": {"method": "Our harmonic sums over the same r²SCAN+rVV10 modes of our DFT code, at constant volume.", "known_error": "They weren't checked against measurements. They leave out anharmonicity, expansion, the glass transition and the configurational entropy.", "heat_capacity_j_per_g_k": {"100 K": 0.128, "150 K": 0.183, "200 K": 0.226, "250 K": 0.258, "300 K": 0.282, "400 K": 0.314, "500 K": 0.333, "600 K": 0.345}, "vibrational_entropy_at_300_k_j_per_k_and_mole_of_atoms": 21.5, "zero_point_energy_mev_per_atom": 69.6}, "vibrations": {"method": "Our sums over the same harmonic r²SCAN+rVV10 modes and Allen–Feldman diffusivities of our DFT code, with the cells pooled. A participation ratio is 1 where all atoms share a mode's energy equally.", "known_error": "They weren't checked against measurements. In four cells of various glasses, VASP's wavenumbers agreed within about 5 cm⁻¹ (root mean square). So small a cell describes the lowest band poorly, and overstates a localised mode's participation ratio.", "columns": ["per cent of the modes", "their mean diffusivity in mm²/s", "per cent of the conductivity at 300 K", "their mean participation ratio at Γ", "per cent of the infrared intensity at Γ, by the Born charges of every cell"], "by_wavenumber_per_cm": {"0 to 100": [13.3, 0.427, 25.9, 0.23, 0.9], "100 to 200": [17.8, 0.302, 23.8, 0.35, 4.7], "200 to 300": [15.8, 0.279, 18.0, 0.37, 12.7], "300 to 400": [13.5, 0.277, 13.7, 0.33, 14.2], "400 to 500": [11.1, 0.193, 6.8, 0.24, 11.1], "500 to 600": [7.3, 0.174, 3.4, 0.14, 15.9], "600 to 700": [8.7, 0.226, 4.2, 0.2, 25.6], "700 to 800": [4.1, 0.209, 1.5, 0.16, 9.2], "800 to 900": [4.2, 0.356, 2.0, 0.23, 3.3], "900 to 1000": [4.1, 0.153, 0.7, 0.14, 2.1], "1000 to 1100": [0.2, 0.019, 0.0, 0.06, 0.1]}}, "dielectric_response": {"method": "Perturbation theory in r²SCAN+rVV10 by our DFT code, on a shifted 2×2×2 mesh, with the ions' part from the harmonic modes at Γ. One soft mode can dominate that part in a cell, so these are medians over every cell.", "known_error": "These weren't themselves checked against measurements. In 356 oxide cells both constants were a median 2% above those of a method in VASP, whose static constant erred by about 25% against measured oxides. That one was 1.6 to 1.8 times too high for five of nine films with much La or Zr, and only 0.4 to 0.6 of the four highest measured constants, those of Nb₂O₅, SrTa₂O₆, LaLuO₃ and a bismuth borate.", "electronic_dielectric_constant": 4.33, "static_dielectric_constant": 21.3, "mean_born_charges_e": {"O": -2.52, "Pb": 3.25, "Ta": 6.23}}, "run_times": ["r²SCAN+rVV10 relaxation, perturbation theory with a field and Allen–Feldman sums in our DFT code, 6 runs (97 to 104 atoms): 411 to 834 s each on 16 vCPUs (AMD EPYC)."]}